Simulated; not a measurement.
{"formula": "BaAg2ThI8", "space_group": "P-1", "property": "electric field gradients and quadrupole couplings", "method": {"name": "r²SCAN+rVV10", "program": "dft", "known_error": "In our tests on 74 crystals, 83 quadrupole couplings of various elements lay typically 10% from the measured ones, and within 25% four times in five, though small ones can be far off."}, "notes": ["The gradients are for atoms at rest. Vzz is the tensor's principal value of largest size. A coupling is the size of eQVzz/h, for the isotope's tabulated quadrupole moment Q (Stone, IAEA, INDC(NDS)-0833, 2021). A site's number counts its element's sites in the structure's order.", "Spin–orbit coupling is left out, which can move the gradients at and beside Th and I. In our tests it moved some heavy elements' by next to nothing, and Bi's in Bi₂Se₃ by over half.", "We haven't compared a gradient at Th with measurement, so the known error doesn't cover it.", "The remaining notes are on the crystal's structure and ground state.", "r²SCAN+rVV10 puts Cu's and Ag's filled d levels too high, so such a compound's gap is typically 1 to 2 eV too narrow, and can close."], "caution": "Some of these results are doubtful; see the notes after them.", "structure": {"cell": {"a": 7.378, "b": 7.646, "c": 9.752, "alpha": 70.6, "beta": 89.96, "gamma": 79.22}, "sites": [["Ag", "2i", 0.4891, 0.3251, 0.1828], ["Ba", "1a", 0, 0, 0], ["Th", "1b", 0, 0, 0.5], ["I", "2i", 0.0901, 0.2802, 0.2043], ["I", "2i", 0.1264, 0.2424, 0.661], ["I", "2i", 0.3858, 0.7568, 0.5305], ["I", "2i", 0.4363, 0.7374, 0.078]], "relaxed_in": "r²SCAN+rVV10", "starting_structure": "a calculated one from the Alexandria database"}, "values": {"sites": {"Ag": {"Vzz_1e21_V_per_m2": -6.97, "asymmetry": 0.71}, "Ba": {"Vzz_1e21_V_per_m2": 6.36, "asymmetry": 0.5, "isotope": "137Ba", "quadrupole_coupling_size_MHz": 36.3, "highest_NQR_line_MHz": 18.9}, "Th": {"Vzz_1e21_V_per_m2": 12.6, "asymmetry": 0.68, "isotope": "229Th", "quadrupole_coupling_size_MHz": 946, "highest_NQR_line_MHz": 264}, "I1": {"Vzz_1e21_V_per_m2": 11.2, "asymmetry": 0.86, "Vzz_axis": "at 38° to its shortest bond (to Ag)", "isotope": "127I", "quadrupole_coupling_size_MHz": 187, "highest_NQR_line_MHz": 50.6}, "I2": {"Vzz_1e21_V_per_m2": -11.5, "asymmetry": 0.58, "Vzz_axis": "at 87° to its shortest bond (to Th)", "isotope": "127I", "quadrupole_coupling_size_MHz": 191, "highest_NQR_line_MHz": 54.2}, "I3": {"Vzz_1e21_V_per_m2": 19.6, "asymmetry": 0.92, "Vzz_axis": "towards a neighbouring Ag", "isotope": "127I", "quadrupole_coupling_size_MHz": 326, "highest_NQR_line_MHz": 87.4}, "I4": {"Vzz_1e21_V_per_m2": -16.1, "asymmetry": 0.84, "Vzz_axis": "at 88° to its shortest bond (to Ag)", "isotope": "127I", "quadrupole_coupling_size_MHz": 268, "highest_NQR_line_MHz": 72.8}}}, "ground_state": {"method": "r²SCAN+rVV10", "program": "dft", "energy_above_hull_meV_per_atom": 57, "magnetic_order": "none"}, "notes_on_the_results": {"notes": ["By Löwdin's projections, I2's p orbital along the axis of Vzz holds 1.83 electrons, and the two across it 1.72 each on average; I3's p orbital along the axis of Vzz holds 1.71 electrons, and the two across it 1.79 each on average; I4's p orbital along the axis of Vzz holds 1.87 electrons, and the two across it 1.79 each on average. These counts move charge from anions to cations, so they compare only between sites with like neighbours, and to about 0.03 electron. In our tests an imbalance of under 0.2 electron followed the gradient poorly.", "Where the asymmetry is near 1, Vzz's sign and axis say little."]}, "run_times": {"this_property": ["r²SCAN+rVV10 single point with electric field gradients (12 atoms, 90 k-points): 29 s on 16 vCPUs (Intel Xeon).", "r²SCAN+rVV10 single point (12 atoms, 90 k-points): 45 s on 16 vCPUs (Intel Xeon).", "Together these used 20 vCPU-minutes."]}}